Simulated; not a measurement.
{"material": "amorphous SiO₂/largely crystalline HfO₂ with an oxide layer of 75% Nb and 25% Lu", "family": "dipole layers between amorphous silica and largely crystalline hafnia", "design": {"dopant": "Lu", "codopant": "Nb", "share": 75}, "added_cations_1e14_per_cm2": {"Lu": 1.81, "Nb": 5.44}, "method": "Learned potentials made this structure. NEP89 quenched the two films, and PET-MAD relaxed them, and then, with every mass set to 25 u, melted the middle of the stack at 5000 K, held it at 3200 K for 4.5 ps, cooled it to 1400 K in 9 ps and then to 100 K, and relaxed it. r²SCAN at 500 eV (PAW, Γ point, dipole correction) then relaxed it for up to 12 steps, towards 0.12 eV/Å. Atoms tagged 0 stayed where the potentials put them, and those tagged 2 moved as one body. The undoped stacks' and crystalline oxides' values were calculated beforehand in the DFT code, with the same PAW files. A threshold shift is the vacuum step of a blank, which is the same stack with a layer of HfO₂, less this stack's.", "check_against_measurements": "This method missed its check: for six elements, differences between mean shifts were 0.32 V off, where 0.25 was allowed and predicting no change gives 0.44. That supports a large change's direction, and not its size. The other quantities are unchecked. No measured shift was compared for Lu. No measured shift was compared for Nb.", "limits": "There is no silicon channel, gate metal or fixed charge, and the layer was put at the interface by hand. The potentials have no explicit long-range electrostatics. PET-MAD's energies favour large dipoles more than r²SCAN's do, so it probably exaggerates differences between layers. The slab's free faces can set its gap. The melt's height is fixed by an assumed volume for each oxide, which the added thickness mostly repeats.", "note": "This is one small glass. Its step scatters from glass to glass by 0.6 to 1.2 V, depending on the layer, so only the mean of many is a prediction. A state's shares are as the DFT code divides it among the atoms, and another division would give other shares.", "zero_of_the_shifts": "The blank only adds HfO₂ to HfO₂, which should shift nothing, yet its vacuum step lies 0.26 ± 0.05 V from that of the stack with no layer, for an unknown cause. So the zero of these shifts is unsure by about that much, and those from the blank were mostly more negative than the measured ones. This layer's mean shift is negative from the blank and positive from the stack with no layer, so the calculation doesn't show which way it moves a threshold.", "threshold_shift_of_all_cells_V": {"mean": -0.07, "standard_error": 0.066, "cells": 128, "mean_from_the_stack_with_no_layer": 0.194}, "r2SCAN": {"vacuum_step_hafnia_less_silica_eV": -1.141, "slab_gap_eV": 3.104, "highest_filled_state_shares": {"Si": 0.0, "O": 0.94, "Hf": 0.03, "Nb": 0.03, "Lu": 0.01}, "lowest_empty_state_shares": {"Si": 0.01, "O": 0.32, "Hf": 0.02, "Nb": 0.65, "Lu": 0.0}, "threshold_shift_V": -0.367, "largest_force_left_eV_per_angstrom": 0.088, "dopants": {"Lu": {"effective_coordination_number": 5.82, "oxygen_bond_angstrom": 2.212, "share_of_its_oxygens_on_Si": 0.38, "share_of_its_oxygens_on_Hf": 0.54}, "Nb": {"effective_coordination_number": 4.66, "oxygen_bond_angstrom": 1.915, "share_of_its_oxygens_on_Si": 0.21, "share_of_its_oxygens_on_Hf": 0.57}}, "Si_O_Si_bridges": 42, "oxygens_on_one_Si": 12, "O_O_bonds": 0}, "structure_from_the_learned_potentials": {"cell_angstrom": [10.5, 10.5, 30.0], "elements": "Si O O O O O O Si O Si O O Si O Si Si O O O O O O O Si O Si Si Si O Si O O Si O Si O O O Si Si O O O O O O Si Si O O O O O O Si Si O O O O O Si Si O O O O Si O Si O Si O Hf Hf O Hf Hf Hf O O Hf Hf O O Hf Hf O Hf O O O O O O O Hf O Hf Hf O O O Hf O O O O O O Hf O O Hf O O O Hf O O O Hf O O O Hf O Hf O O O O O O O Hf Hf O Hf Hf O O O O O O O O O O O O O O Nb Lu O O Nb O O Lu O O Nb Nb O Nb Nb O", "tags": "00010101010100010110011010101001110000010110100111100011001011001011111012222121222122121121212221111221221122111111122222211221112121211221211111111111111111111111111111", "positions_angstrom": [[4.192, 7.309, 6.485], [10.113, 2.678, 7.161], [5.676, 0.878, 5.363], [0.761, 9.476, 21.058], [7.445, 2.252, 6.869], [2.954, 8.766, 14.791], [2.158, 2.069, 6.64], [5.899, 8.066, 12.04], [2.629, 6.923, 6.258], [7.723, 5.62, 11.803], [1.363, 6.406, 8.586], [2.5, 5.622, 10.895], [7.486, 5.762, 8.82], [6.693, 7.176, 8.706], [5.198, 10.013, 6.182], [8.809, 0.25, 9.956], [8.448, 8.192, 6.619], [7.745, 5.082, 10.28], [9.493, 8.902, 12.503], [10.499, 6.681, 6.218], [5.989, 3.708, 5.495], [3.849, 3.366, 9.988], [0.748, 7.717, 10.805], [3.377, 1.341, 7.435], [2.62, 6.076, 15.177], [1.363, 6.176, 6.958], [8.18, 8.926, 13.48], [5.959, 2.256, 6.245], [6.741, 9.262, 12.756], [1.162, 3.162, 7.321], [6.44, 9.789, 7.203], [6.476, 2.482, 12.056], [1.162, 6.274, 10.171], [10.31, 10.224, 10.371], [8.837, 1.728, 7.466], [5.156, 6.067, 6.126], [8.263, 9.516, 9.022], [6.666, 4.734, 7.865], [5.213, 7.354, 9.323], [8.889, 6.099, 14.294], [4.788, 8.552, 5.579], [4.164, 2.445, 16.928], [4.875, 5.861, 9.952], [4.737, 2.256, 7.345], [8.065, 0.586, 11.35], [1.644, 3.34, 8.877], [6.424, 5.077, 6.271], [8.019, 1.936, 12.281], [8.407, 1.832, 13.83], [0.757, 0.266, 14.999], [5.831, 8.388, 15.427], [8.926, 6.031, 8.136], [8.643, 1.626, 9.073], [3.774, 10.405, 6.851], [1.18, 5.321, 14.933], [5.725, 3.683, 12.838], [4.245, 7.67, 8.083], [7.83, 5.786, 5.771], [5.167, 8.387, 10.594], [1.404, 4.589, 6.635], [0.071, 5.171, 10.558], [0.235, 9.106, 11.469], [8.938, 6.659, 6.626], [8.978, 0.225, 6.854], [8.21, 5.294, 15.548], [2.813, 1.052, 8.933], [6.767, 4.897, 12.874], [2.527, 2.414, 9.851], [1.708, 2.389, 11.245], [3.91, 4.818, 10.725], [4.399, 4.352, 12.201], [8.029, 9.513, 7.411], [3.896, 7.48, 17.037], [9.484, 1.504, 24.21], [4.236, 9.337, 23.109], [0.737, 7.898, 24.634], [5.985, 1.502, 24.211], [0.576, 2.812, 19.014], [9.484, 6.753, 24.209], [7.029, 3.102, 16.71], [2.486, 8.221, 22.817], [7.734, 9.34, 23.112], [2.486, 6.75, 24.206], [5.513, 7.202, 20.013], [0.732, 5.458, 24.576], [0.735, 4.087, 23.108], [9.598, 5.502, 20.482], [7.73, 5.46, 24.583], [2.384, 5.384, 20.558], [5.134, 4.562, 18.274], [7.736, 2.652, 24.636], [0.837, 6.688, 20.77], [5.985, 2.973, 22.821], [6.229, 2.107, 19.32], [7.736, 7.902, 24.637], [4.234, 7.899, 24.635], [7.734, 4.09, 23.11], [9.912, 9.736, 18.901], [5.996, 5.381, 20.096], [5.75, 0.437, 20.496], [8.452, 7.954, 16.79], [2.485, 2.97, 22.816], [4.233, 2.649, 24.635], [4.141, 2.771, 18.965], [7.73, 0.211, 24.585], [9.473, 0.251, 22.625], [7.359, 5.656, 18.16], [10.411, 6.4, 14.813], [0.738, 2.649, 24.634], [2.481, 0.246, 22.624], [4.326, 8.457, 18.923], [9.328, 7.063, 19.323], [7.123, 7.091, 11.594], [2.49, 5.964, 17.393], [5.907, 0.415, 15.733], [7.625, 10.137, 20.81], [3.011, 6.753, 19.274], [0.736, 9.337, 23.108], [9.484, 8.225, 22.821], [5.98, 0.25, 22.625], [0.732, 0.208, 24.578], [4.235, 4.088, 23.108], [2.482, 5.496, 22.623], [2.356, 9.344, 19.075], [4.219, 9.495, 21.002], [5.985, 6.75, 24.21], [5.979, 5.499, 22.623], [9.595, 0.243, 20.532], [8.039, 0.43, 17.206], [0.907, 1.389, 20.55], [4.236, 0.208, 24.58], [1.055, 4.313, 13.685], [5.986, 8.224, 22.821], [8.366, 9.808, 14.806], [9.473, 5.5, 22.624], [8.021, 2.11, 18.188], [0.581, 8.222, 19.37], [9.485, 2.975, 22.821], [2.485, 1.501, 24.208], [0.373, 3.775, 11.879], [4.235, 5.457, 24.579], [5.41, 3.192, 14.34], [7.734, 4.694, 20.888], [0.741, 4.123, 20.918], [0.95, 7.142, 17.628], [8.024, 7.416, 14.063], [6.145, 8.89, 18.056], [9.164, 2.92, 11.67], [1.501, 9.696, 12.322], [9.145, 2.089, 19.834], [9.886, 4.504, 18.76], [4.486, 0.099, 18.921], [2.363, 4.25, 18.77], [0.98, 4.76, 16.444], [4.802, 1.731, 15.382], [9.526, 6.121, 17.31], [5.303, 5.703, 15.547], [4.828, 7.452, 13.105], [4.409, 7.364, 15.041], [2.396, 1.706, 18.77], [9.941, 2.238, 17.351], [9.364, 1.079, 15.491], [3.442, 1.055, 14.191], [4.022, 1.683, 20.788], [7.212, 9.227, 16.624], [2.584, 0.352, 20.288], [9.099, 5.526, 12.739], [6.483, 4.871, 16.764], [2.149, 10.198, 14.026], [4.279, 4.393, 20.788]]}, "structure_after_r2SCAN": {"cell_angstrom": [10.5, 10.5, 30.0], "elements": "Si O O O O O O Si O Si O O Si O Si Si O O O O O O O Si O Si Si Si O Si O O Si O Si O O O Si Si O O O O O O Si Si O O O O O O Si Si O O O O O Si Si O O O O Si O Si O Si O Hf Hf O Hf Hf Hf O O Hf Hf O O Hf Hf O Hf O O O O O O O Hf O Hf Hf O O O Hf O O O O O O Hf O O Hf O O O Hf O O O Hf O O O Hf O Hf O O O O O O O Hf Hf O Hf Hf O O O O O O O O O O O O O O Nb Lu O O Nb O O Lu O O Nb Nb O Nb Nb O", "tags": "00010101010100010110011010101001110000010110100111100011001011001011111012222121222122121121212221111221221122111111122222211221112121211221211111111111111111111111111111", "positions_angstrom": [[4.192, 7.309, 6.485], [10.113, 2.678, 7.161], [5.676, 0.878, 5.363], [0.769, 9.348, 20.934], [7.445, 2.252, 6.869], [2.958, 8.689, 14.712], [2.158, 2.069, 6.64], [5.924, 8.048, 11.996], [2.629, 6.923, 6.258], [7.718, 5.597, 11.764], [1.363, 6.406, 8.586], [2.463, 5.583, 10.899], [7.486, 5.762, 8.82], [6.693, 7.176, 8.706], [5.198, 10.013, 6.182], [8.814, 0.248, 9.946], [8.448, 8.192, 6.619], [7.726, 5.037, 10.254], [9.52, 8.908, 12.461], [10.499, 6.681, 6.218], [5.989, 3.708, 5.495], [3.851, 3.373, 9.961], [0.774, 7.733, 10.788], [3.377, 1.341, 7.435], [2.64, 5.999, 15.065], [1.363, 6.176, 6.958], [8.206, 8.888, 13.432], [5.959, 2.256, 6.245], [6.764, 9.233, 12.723], [1.162, 3.162, 7.321], [6.44, 9.789, 7.203], [6.49, 2.491, 11.987], [1.15, 6.279, 10.165], [10.325, 10.241, 10.336], [8.837, 1.728, 7.466], [5.156, 6.067, 6.126], [8.263, 9.516, 9.022], [6.666, 4.734, 7.865], [5.213, 7.354, 9.323], [8.912, 6.046, 14.226], [4.788, 8.552, 5.579], [4.174, 2.352, 16.85], [4.849, 5.876, 9.962], [4.737, 2.256, 7.345], [8.054, 0.556, 11.332], [1.644, 3.34, 8.877], [6.424, 5.077, 6.271], [8.019, 1.923, 12.233], [8.4, 1.807, 13.779], [0.755, 0.184, 14.961], [5.865, 8.29, 15.367], [8.926, 6.031, 8.136], [8.643, 1.626, 9.073], [3.774, 10.405, 6.851], [1.199, 5.251, 14.84], [5.728, 3.67, 12.794], [4.245, 7.67, 8.083], [7.83, 5.786, 5.771], [5.184, 8.411, 10.567], [1.404, 4.589, 6.635], [0.028, 5.198, 10.512], [0.262, 9.127, 11.435], [8.938, 6.659, 6.626], [8.978, 0.225, 6.854], [8.224, 5.223, 15.457], [2.813, 1.052, 8.933], [6.749, 4.903, 12.838], [2.535, 2.412, 9.845], [1.711, 2.374, 11.228], [3.893, 4.813, 10.719], [4.386, 4.33, 12.184], [8.029, 9.513, 7.411], [3.907, 7.395, 16.942], [9.484, 1.366, 24.081], [4.236, 9.199, 22.98], [0.738, 7.76, 24.504], [5.985, 1.364, 24.082], [0.588, 2.706, 18.924], [9.484, 6.615, 24.08], [7.016, 3.005, 16.584], [2.486, 8.083, 22.688], [7.734, 9.202, 22.983], [2.486, 6.612, 24.077], [5.495, 7.066, 19.907], [0.732, 5.32, 24.447], [0.735, 3.949, 22.978], [9.586, 5.389, 20.362], [7.73, 5.322, 24.454], [2.375, 5.277, 20.437], [5.123, 4.474, 18.153], [7.736, 2.514, 24.507], [0.831, 6.561, 20.654], [5.986, 2.835, 22.692], [6.234, 2.025, 19.235], [7.737, 7.764, 24.508], [4.235, 7.76, 24.506], [7.734, 3.952, 22.981], [9.939, 9.618, 18.773], [5.995, 5.26, 19.986], [5.768, 0.329, 20.376], [8.438, 7.87, 16.711], [2.486, 2.832, 22.686], [4.233, 2.511, 24.506], [4.142, 2.67, 18.884], [7.73, 0.073, 24.456], [9.473, 0.113, 22.496], [7.364, 5.529, 18.064], [10.438, 6.34, 14.729], [0.738, 2.511, 24.505], [2.481, 0.108, 22.495], [4.326, 8.351, 18.826], [9.327, 6.96, 19.219], [7.148, 7.078, 11.531], [2.502, 5.87, 17.288], [5.919, 0.321, 15.656], [7.631, 10.013, 20.681], [2.987, 6.673, 19.166], [0.736, 9.199, 22.979], [9.484, 8.087, 22.692], [5.981, 0.112, 22.496], [0.732, 0.07, 24.449], [4.235, 3.95, 22.979], [2.482, 5.358, 22.494], [2.362, 9.251, 18.943], [4.222, 9.371, 20.87], [5.986, 6.612, 24.08], [5.979, 5.361, 22.494], [9.597, 0.113, 20.4], [8.013, 0.38, 17.177], [0.909, 1.262, 20.438], [4.236, 0.069, 24.451], [1.052, 4.236, 13.605], [5.986, 8.085, 22.692], [8.376, 9.756, 14.766], [9.473, 5.362, 22.495], [8.023, 2.082, 18.113], [0.602, 8.1, 19.254], [9.485, 2.836, 22.692], [2.486, 1.363, 24.079], [0.362, 3.773, 11.795], [4.235, 5.318, 24.45], [5.442, 3.145, 14.286], [7.733, 4.556, 20.761], [0.742, 3.998, 20.788], [0.958, 7.043, 17.504], [8.07, 7.371, 13.985], [6.148, 8.808, 18.001], [9.18, 2.874, 11.609], [1.532, 9.731, 12.27], [9.157, 1.971, 19.738], [9.867, 4.393, 18.643], [4.476, 0.015, 18.81], [2.352, 4.159, 18.651], [0.999, 4.669, 16.338], [4.844, 1.667, 15.314], [9.528, 6.031, 17.211], [5.291, 5.62, 15.451], [4.849, 7.409, 13.034], [4.42, 7.296, 14.962], [2.408, 1.616, 18.68], [9.948, 2.161, 17.26], [9.365, 1.024, 15.441], [3.444, 1.024, 14.153], [4.029, 1.554, 20.699], [7.215, 9.161, 16.57], [2.593, 0.235, 20.175], [9.101, 5.459, 12.678], [6.472, 4.776, 16.659], [2.167, 10.156, 13.994], [4.27, 4.26, 20.655]]}, "run_times": ["melt and quench of 2 cells with the learned potential PET-MAD, 64 runs (170 atoms): 2,197 to 5,024 s each on 4 vCPUs (AMD EPYC, Intel Xeon).", "r²SCAN relaxation, 128 runs (170 atoms): 110 to 1,292 s each on 16 vCPUs (AMD EPYC, Intel Xeon).", "HSE06 single point, 4 runs (170 atoms): 473 to 808 s each on 16 vCPUs (AMD EPYC, Intel Xeon)."]}